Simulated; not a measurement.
{"formula": "La12Ir5Pt2", "space_group": "C2/m", "property": "plasma frequency and Fermi velocity", "method": {"name": "r²SCAN", "program": "The DFT code and BoltzTraP2 26.3.1", "known_error": "In our tests on 28 metals, its plasma frequencies missed the measured ones by 13% in the median and were mostly too high, most of all in the magnets Fe and FeSn, at 1.7 and 2.6 times the measured."}, "notes": ["BoltzTraP2 interpolated the bands from 2046 irreducible k-points. The sums over the Fermi surface are at 300 K, without spin–orbit coupling. The plasma frequency is Drude's, unscreened. All electrons are taken to have one mean free path λ, which isn't calculated. Correlations that make electrons heavier are left out."], "structure": {"cell": {"a": 15.556, "b": 7.869, "c": 10.178, "beta": 107.98}, "sites": [["La", "4i", 0.0813, 0, 0.3231], ["La", "4i", 0.4725, 0, 0.6754], ["La", "8j", 0.1318, 0.2461, 0.0098], ["La", "8j", 0.1912, 0.2576, 0.6485], ["Ir", "2a", 0, 0, 0], ["Ir", "4i", 0.2763, 0, 0.5379], ["Ir", "4i", 0.2987, 0, 0.1249], ["Pt", "4h", 0, 0.2118, 0.5]], "relaxed_in": "r²SCAN", "starting_structure": "a calculated one from the Alexandria database"}, "values": {"plasma_frequency_eV": 1.83, "rms_fermi_velocity_1e5_m_per_s": 2.31, "resistivity_times_mean_free_path_1e-16_ohm_m2": 36.5, "lowest_plasma_frequency_eV": 1.64, "highest_plasma_frequency_eV": 2.06, "resistivity_times_mean_free_path_along_best_axis_1e-16_ohm_m2": 29.9, "resistivity_times_mean_free_path_along_worst_axis_1e-16_ohm_m2": 44.8}, "ground_state": {"method": "r²SCAN", "program": "dft", "energy_above_hull_meV_per_atom": 77, "magnetic_order": "none"}, "notes_on_the_results": {"notes": ["The plasma frequency is 2.06 eV at 4° from [10−1], 1.78 at 21° from [101] and 1.64 along b, with a root mean square of 1.83. On their own k-mesh, these sums have 0.75 states per eV and atom at the Fermi level.", "The resistivity times λ is 29.9 × 10⁻¹⁶ Ω m² at 2° from [10−1], 37.8 at 23° from [101] and 44.8 along b, with a harmonic mean of 36.5."]}, "run_times": {"this_property": ["r²SCAN single point with band energies, 12 runs (19 atoms, 96 k-points): from 57 s (bands at 40 k-points) to 8.8 min (bands at 682 k-points) on 16 vCPUs (Intel Xeon), summing to 32 min.", "BoltzTraP2, band interpolation and Boltzmann transport, 5 runs (19 atoms, 10 bands): from 2 s (267 irreducible k-points) to 22 s (2,046 irreducible k-points) on 4 vCPUs (AMD EPYC), summing to 36 s.", "Together these used 8.5 vCPU-hours."]}}